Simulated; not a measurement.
{"formula": "C10H6N8", "space_group": "P2_1/c", "property": "orbital make-up of the electronic states", "method": {"name": "r²SCAN+rVV10, with Löwdin's projections of the states", "program": "our DFT code", "known_error": "In our tests on 61 crystals, our DFT code and VASP agreed within 0.05 eV on a centre and 1 point on a share nine times in ten, but another choice of orbitals often changes a share by 10 to 60% of itself, and typically moves a centre by 0.1 eV, or by 0.3 for an early metal's d and 0.7 for a metal's p."}, "notes": ["Our DFT code projects the states on free atoms' orbitals, made orthogonal by Löwdin's method, and our own script averages over energy, so counts and shares are approximate.", "A shell's centre is the mean energy of the middle 80% of its filled states, over all its element's atoms, and its marks are the means around their 10% and 90% points. Its count includes its share of the bonds, so a formally empty shell has one too.", "What a shell has below the lowest energy that is counted, as in the 2s bands of N, O and F, is left out, so its count can be short.", "Energies are from the valence-band top, and states are counted down to −12 eV. A shell may have gaps between its marks, so its centre is a mean and needn't be a level. Weight in a distant band can pull a mark far out, and the centre too.", "The shares of the highest filled and the lowest empty state are means over any states that are degenerate with them. Those within 0.3 eV can differ, since a flatter band nearby can outweigh that state.", "The rest of the states lies in shells that aren't named, such as most elements' outer s, or in no orbital, as between the atoms."], "caution": "The crystal's structure or ground state is in some doubt; see the notes after the results.", "values": {"filled_shells": {"C 2p": {"electrons_per_atom": 2.4, "centre_eV": -5.83, "lower_mark_eV": -9.6, "upper_mark_eV": -1.7}, "H 1s": {"electrons_per_atom": 0.7, "centre_eV": -6.43, "lower_mark_eV": -9.5, "upper_mark_eV": -3.5}, "N 2p": {"electrons_per_atom": 3.2, "centre_eV": -4.35, "lower_mark_eV": -9.4, "upper_mark_eV": -1.0}}, "shares_within_0.3_eV_of_the_valence_band_top_percent": {"N 2p": 72, "C 2p": 10, "the rest": 18}, "shares_within_0.3_eV_of_the_conduction_band_bottom_percent": {"N 2p": 85, "C 2p": 12, "the rest": 3}, "shares_of_the_highest_filled_state_percent": {"N 2p": 71, "C 2p": 11, "H 1s": 1, "the rest": 17}, "shares_of_the_lowest_empty_state_percent": {"N 2p": 89, "C 2p": 8, "the rest": 4}}, "structure": {"cell": {"a": 12.845, "b": 5.433, "c": 6.732, "beta": 91.53}, "sites": [["C", "4e", 0.0938, 0.0049, 0.0665], ["C", "4e", 0.2025, 0.0063, 0.141], ["C", "4e", 0.2655, 0.7017, 0.6193], ["C", "4e", 0.3382, 0.2076, 0.2891], ["C", "4e", 0.4018, 0.0037, 0.2629], ["H", "4e", 0.2334, 0.6298, 0.057], ["H", "4e", 0.3685, 0.1256, 0.8578], ["H", "4e", 0.4833, 0.0088, 0.3105], ["N", "4e", 0.0295, 0.1812, 0.1292], ["N", "4e", 0.0665, 0.6755, 0.4396], ["N", "4e", 0.2389, 0.2107, 0.2282], ["N", "4e", 0.3652, 0.7023, 0.6785]], "relaxed_in": "r²SCAN+rVV10", "starting_structure": "a measured one from the Crystallography Open Database"}, "ground_state": {"method": "r²SCAN+rVV10", "program": "our DFT code", "energy_above_hull_meV_per_atom": 371, "magnetic_order": "none"}, "notes_on_the_results": {"notes": ["The remaining notes are on the crystal's structure and ground state.", "In our tests on crystals of molecules, so narrow a gap in r²SCAN+rVV10 was typically 25 to 40% narrower than HSE06's, which may itself be too narrow."]}, "run_times": {"this_property": ["Our DFT code, r²SCAN+rVV10 single point with density of states (48 atoms, 60 k-points, 450-point k-mesh for the density of states): 38 s on 16 vCPUs (AMD EPYC)."]}}